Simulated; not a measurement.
{"formula": "Bi2Mo3O12", "space_group": "P2_1/c", "property": "a calculation that gave no result", "of": "relaxed structure and ground state", "method": {"name": "r²SCAN", "program": "ABINIT 10.8.3", "in_general": "The crystal is relaxed with density functional theory in ABINIT, a plane-wave PAW code, using r²SCAN, a meta-GGA functional, with spin. DFT starts from a learned potential's guess (PET-MAD or PET-OMat) where that lies near the starting structure, and from the starting structure too where the guess goes far. A few collinear magnetic orders are tried wherever a moment survives, and the relaxation keeps the starting symmetry unless such an order lowers it. All this is at 0 K, for perfectly ordered crystals, without zero-point energy, spin–orbit coupling, a Hubbard U or long-range dispersion forces. ABINIT's PAW files are the JTH set, which was made with PBE."}, "notes": ["Its times may leave out other runs that it had begun."], "structure": {"relaxed_in": null, "starting_structure": "a calculated one from the Materials Project", "before_relaxation": {"space_group": "P2_1/c", "cell": {"a": 7.695, "b": 11.408, "c": 11.848, "beta": 114.31}, "sites": [["Bi", "4e", 0.093, 0.1293, 0.4224], ["Bi", "4e", 0.2611, 0.6328, 0.7582], ["Mo", "4e", 0.0477, 0.6154, 0.4189], ["Mo", "4e", 0.2594, 0.1318, 0.7952], ["Mo", "4e", 0.4239, 0.6484, 0.1069], ["O", "4e", 0.0471, 0.2075, 0.8012], ["O", "4e", 0.059, 0.0517, 0.2384], ["O", "4e", 0.1244, 0.2119, 0.0769], ["O", "4e", 0.1421, 0.5485, 0.5752], ["O", "4e", 0.1526, 0.0575, 0.6535], ["O", "4e", 0.22, 0.6961, 0.1464], ["O", "4e", 0.2328, 0.7074, 0.4279], ["O", "4e", 0.297, 0.5578, 0.9777], ["O", "4e", 0.3105, 0.0272, 0.9056], ["O", "4e", 0.3785, 0.2068, 0.4307], ["O", "4e", 0.4579, 0.0479, 0.2802], ["O", "4e", 0.4831, 0.1889, 0.7897]]}}, "notes_on_the_results": {"notes": ["Our own script stopped ABINIT's run of band energies, because its log had been silent for 30 minutes. But ABINIT logs only the first k-point of such a run, so it was probably still working. That is listed as an error, though the stop was ours."]}, "run_times": {"this_calculation": ["The learned potential PET-MAD, first guess at the structure, which DFT may not use (68 atoms): 33 s on 4 vCPUs (AMD EPYC).", "ABINIT, r²SCAN single point, 4 runs (68 atoms): from 41 min (6 k-points, spin-polarised, light settings) to 58 min (24 k-points) on 16 vCPUs (AMD EPYC), summing to 3.4 h.", "The learned potential PET-OMat, finite-difference Hessian to precondition DFT's relaxation, 3 runs (68 atoms): 22 to 24 s each on 4 vCPUs (AMD EPYC), summing to 69 s.", "ABINIT, r²SCAN relaxation, 3 runs (68 atoms, 4 steps): from 1.7 h to 2.4 h (both of those: 6 k-points) on 16 vCPUs (AMD EPYC), summing to 5.9 h.", "ABINIT, r²SCAN single point with band energies, unfinished, 2 runs (68 atoms): 61 min (12 k-points) and 85 min (24 k-points) on 16 vCPUs (AMD EPYC).", "Together these used 187 vCPU-hours."]}}